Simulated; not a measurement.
{"formula": "Tl3Cu2CdF9", "space_group": "P-3m1", "property": "band gap", "method": {"name": "HSE06, without phonons or spin–orbit coupling", "program": "dft", "known_error": "In our tests on 44 magnetic insulators of 3d metals, HSE06 missed the measured gap, mostly an edge of absorption, by 0.7 eV on average, and was usually too wide."}, "notes": ["The least direct gap is taken within one spin.", "Spin–orbit coupling, which is left out, may narrow this gap.", "In our tests on 202 insulators with thallium, it took 0.15 eV off the gap in the median, and up to 1.0.", "HSE06's band edges were sought on its k-mesh, at points where the ground state's bands lie at or near their edges, and where its own levels pointed to a narrower gap. So a place that symmetry doesn't fix is usually taken from those bands, and is only rough.", "Excitations within a partly filled d shell can absorb light far below this gap.", "HSE06 with spin–orbit coupling isn't set up here for magnets.", "Coordinates of k are in the reciprocal axes of the conventional cell.", "The remaining notes are on the crystal's structure and ground state.", "Without a U, r²SCAN can turn an insulating oxide or halide with moments into a metal.", "r²SCAN can give a metal moments that are too large, or that the real one lacks, and can choose the wrong order."], "caution": "Some of these results are doubtful; see the notes after them.", "values": {"band_gap_eV": 3.2, "gap_type": "indirect", "valence_top_at": "M", "conduction_bottom_at": "near k = (0.4, 0, 0)", "least_direct_gap_eV": 3.25, "least_direct_gap_at": "near k = (0.4, 0.2, 0)", "band_gap_with_spin_orbit_eV": null, "sizes_of_the_largest_moments_within_atomic_spheres_μB": {"Cu": 0.86}}, "structure": {"cell": {"a": 5.911, "c": 7.277}, "sites": [["Tl", "1a", 0, 0, 0], ["Tl", "2d", "1/3", "2/3", 0.3312], ["Cu", "2d", "1/3", "2/3", 0.8466], ["Cd", "1b", 0, 0, 0.5], ["F", "3e", 0.5, 0, 0], ["F", "6i", 0.1745, 0.8255, 0.6818]], "relaxed_in": "r²SCAN", "starting_structure": "a calculated one from the Alexandria database"}, "ground_state": {"method": "r²SCAN", "program": "dft", "energy_above_hull_meV_per_atom": 30, "band_gap_eV": 0.0, "band_gap_with_spin_orbit_eV": 0.0, "magnetic_order": "ferromagnetic", "kind_of_order_is_decided_in_this_method": false}, "notes_on_the_results": {"notes": ["Both edges belong to the minority spin.", "HSE06's state is the lower of two that were found with the d or f orbitals filled differently, by 82 meV per atom.", "The structure was relaxed as a metal's, since r²SCAN leaves it no gap.", "The remaining notes are on the crystal's structure and ground state.", "The magnetic order is undecided, since the lowest states are too close to rank with confidence.", "The Cu ions lie on a symmetry axis and, by a rough count from the net moment, may have their d level partly filled, and no run started from a Jahn–Teller distortion that alternates from ion to ion. So r²SCAN could have missed a gap that needs such a distortion, or an order of the orbitals or charges."]}, "run_times": {"this_property": ["HSE06 single point with band energies (15 atoms, 100 k-points, bands at 7 k-points, spin-polarised): 3.0 min on 16 vCPUs (AMD EPYC).", "PBEsol+U single point, 6 runs (15 atoms, 18 k-points, spin-polarised): 10 to 21 s each on 4 vCPUs (Intel Xeon), summing to 95 s.", "PBEsol+U search for the lowest filling of the orbitals (15 atoms, 18 k-points, spin-polarised, light settings): 4.5 min on 4 vCPUs (Intel Xeon).", "HSE06 single point with band energies (15 atoms, 100 k-points, bands at 7 k-points, spin-polarised): 7.4 min on 16 vCPUs (Intel Xeon).", "Together these used 3.2 vCPU-hours."]}}